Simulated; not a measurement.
{"formula": "LiSr2BiS4", "space_group": "Imma", "property": "relaxed structure and formation energy", "method": {"name": "r²SCAN", "program": "dft", "known_error": "On compounds other than oxides and halides in our tests, it missed measured formation enthalpies by 0.06 eV per atom and volumes by 1.6% on average. Its competing phases and elements may have used any of our builds. Put on one zero, their energies agreed within 0.13 meV per atom in nine of ten, but about one magnetic run in fifty ended in another state."}, "notes": ["A learned potential took the relaxation's first steps, and DFT finished it. No distortion of lower symmetry was looked for, except any that an order of spins or orbitals brings, so the crystal may be unstable against one.", "The values with spin–orbit coupling rest on a further run, with no atom moved. All the others leave it out. In our tests on four compounds of Pb, formation energies lay 0.12 eV per atom below measured enthalpies on average without the coupling, and 0.03 below with it.", "The hull is built from a list of measured and predicted phases of these elements, in the same method. Most of those were relaxed by a learned potential and then loosely by DFT, which in a few left the potential's cell as it was.", "Without spin–orbit coupling, which lowers free atoms of Tl, Pb, Bi and Po, the cohesive energy is too high.", "A label such as Sr1 counts that element's sites, in the structure's order.", "Our list of phases has no other structure of this formula, so none was compared.", "Without spin–orbit coupling, the gap in r²SCAN of a compound of Pb, Bi or Po can be far wider than the real one, as it is in PbTe and Bi₂Te₃.", "With spin–orbit coupling a gap in r²SCAN is usually too narrow, so it needn't be nearer the real one than the gap without."], "values": {"formation_energy_eV_per_atom": -1.603, "energy_above_hull_meV_per_atom": 54, "cohesive_energy_eV_per_atom": 4.01, "band_gap_eV": 2.27, "gap_is_direct": false, "least_direct_gap_eV": 2.37, "density_g_per_cm3": 4.36, "volume_Å3_per_atom": 24.7, "magnetic_order": "none", "formation_energy_with_spin_orbit_eV_per_atom": -1.556, "band_gap_with_spin_orbit_eV": 1.73, "least_direct_gap_with_spin_orbit_eV": 1.8, "dimensions_of_bonding": 3, "is_polar": false, "nearest_neighbours_Å": {"Li–S": 2.79, "Bi–S": 2.82, "Sr–S": 2.95}, "neighbours": {"Li": "6 S (2 at 2.79 and 4 at 2.88 Å) [LiS₆ octahedron]", "Sr1": "6 S (4 at 2.97 and 2 at 2.98 Å) [SrS₆ octahedron]", "Sr2": "6 S (2 at 2.95 and 4 at 2.99 Å) [SrS₆ octahedron, angles 87 to 93°]", "Bi": "6 S (2 at 2.82 and 4 at 2.87 Å) [BiS₆ octahedron]", "S1": "1 Li at 2.79 Å, 2 Bi at 2.87 Å and 3 Sr (1 at 2.98 and 2 at 2.99 Å)", "S2": "1 Bi at 2.82 Å, 2 Li at 2.88 Å and 3 Sr (1 at 2.95 and 2 at 2.97 Å)"}, "lowest_mixture_of_other_formulas": [{"formula": "Sr4Bi6S13", "space_group": "P2_1/m", "share_of_atoms": 0.479, "formation_energy_eV_per_atom": -1.153, "structure_is_by_analogy": true}, {"formula": "SrS", "space_group": "Fm-3m", "share_of_atoms": 0.333, "formation_energy_eV_per_atom": -2.464, "structure_is_from": "the Materials Project"}, {"formula": "Li2S", "space_group": "Fm-3m", "share_of_atoms": 0.188, "formation_energy_eV_per_atom": -1.511, "structure_is_from": "the Materials Project"}], "energy_above_that_mixture_meV_per_atom": 54}, "structure": {"cell": {"a": 8.196, "b": 8.358, "c": 11.539}, "sites": [["Li", "4a", 0, 0, 0], ["Sr", "4b", 0, 0, 0.5], ["Sr", "4c", 0.25, 0.25, 0.25], ["Bi", "4d", 0.25, 0.25, 0.75], ["S", "8h", 0, 0.0106, 0.758], ["S", "8i", 0.2425, 0.25, 0.9943]], "relaxed_in": "r²SCAN", "before_relaxation": {"source": "a calculated one from the Alexandria database", "space_group": "Imma", "cell": {"a": 8.215, "b": 8.393, "c": 11.592}, "sites": [["Li", "4a", 0, 0, 0], ["Sr", "4b", 0, 0, 0.5], ["Sr", "4c", 0.25, 0.25, 0.25], ["Bi", "4d", 0.25, 0.25, 0.75], ["S", "8h", 0, 0.0104, 0.7581], ["S", "8i", 0.2418, 0.25, 0.9946]]}}, "notes_on_the_results": {"notes": ["Through its 6 S, Li shares edges with 2 Li, 6 Sr and 4 Bi, and corners with 6 Sr. Through its 6 S, Sr1 shares edges with 2 Li, 6 Sr and 4 Bi, and corners with 6 Li. Through its 6 S, Sr2 shares edges with 4 Li, 6 Sr and 2 Bi, and corners with 6 Bi. Through its 6 S, Bi shares edges with 4 Li, 6 Sr and 2 Bi, and corners with 6 Sr.", "The formation energy is relative to bcc Li, fcc Sr (ferromagnetic in r²SCAN, unlike the real metal; the moments lower that metal by about 8 meV per Sr atom), rhombohedral Bi and orthorhombic S₈.", "No moments survive from a start with parallel spins.", "The band gap is indirect, from a point near k = (0, 0.19, 0) to the zone-boundary point k = (0, 0.5, 0.5). The least direct gap lies at the zone-boundary point k = (0, 0.5, 0.5). Here k is in the reciprocal axes of the conventional cell."]}, "run_times": {"relaxation_and_ground_state": ["The learned potential PET-MAD, first guess at the structure, which DFT may not use (16 atoms): 11 s on 4 vCPUs (AMD EPYC).", "r²SCAN single point, 2 runs (16 atoms): 9 s (16 k-points) and 16 s (3×3×3 k-mesh, spin-polarised) on 4 vCPUs (Intel Xeon).", "r²SCAN relaxation (16 atoms, 3×3×3 k-mesh, 5 steps): 25 s on 4 vCPUs (Intel Xeon).", "r²SCAN relaxation (16 atoms, 5×5×5 k-mesh, 2 steps): 26 s on 16 vCPUs (Intel Xeon).", "r²SCAN single point with band energies, 2 runs (16 atoms, 3×3×3 k-mesh): 13 s (bands at 55 k-points) and 18 s (bands at 34 k-points) on 16 vCPUs (Intel Xeon).", "r²SCAN single point with band energies, 2 runs (16 atoms, 3×3×3 k-mesh, bands at 7 k-points): 25 s each on 4 vCPUs (Intel Xeon).", "r²SCAN+SOC single point with band energies, 2 runs (16 atoms, 16 k-points): 16 s (with a search for the band edges over many further k-points) and 30 s (bands at 11 k-points) on 16 vCPUs (Intel Xeon).", "Together these used 35 vCPU-minutes."]}}